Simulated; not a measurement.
{"material": "P6₃/m Nb₃Se₄(10-10) on Pm-3n Nb₃Au(100)", "family": "joints between two conductors", "design": {"substrate": "Nb3Au", "film": "Nb3Se4", "fit": 1}, "method": "One abrupt interface between two stoichiometric slabs in vacuum, at 0 K, with the film strained to the substrate. Indices are on the axes of each space group's standard setting. Each crystal was relaxed beforehand in r²SCAN+rVV10 in VASP. The learned potential PET-MAD ranked its faces and endings, and with D3 chose the arrangement, and but for magnetic metals and some other magnets set the film's thinning and inner displacements and each slab's far face, which DFT holds as they are. r²SCAN+rVV10 in our DFT code (PAW, 480 eV, dipole correction) relaxed up to 6 Å on each side of the interface, and the same atoms of each slab alone, for up to three pairs of endings. The values are those of the pair with the highest work of separation less the cost of its two cuts, which is the potential's less what the bare slabs gain in DFT.", "check_against_measurements": {"summary": "The works were compared with published values for 30 pairs. The 6 pairs of solid elements, whose values rest on estimated surface energies, were 0.27 J/m² off (root mean square), but the 24 of a metal on a carbide, nitride or boride, mostly measured as liquid drops and then raised by 28% (the median by which the solid metals' calculated surface energies exceed their liquids' measured surface tensions), were 1.3 J/m² too high on average, and their differences hardly beat predicting none (1.15 against 1.26 J/m²). The work functions of 41 faces, nearly all of elements, were 0.31 eV off, and 0.11 eV too low on average. Works between other compounds, and the distance, are unchecked. About a fifth of the library was added after this comparison: most of its magnets, ordered alloys and semimetals, every crystal of over 24 atoms, and those with Pr, Nd or a noble gas.", "properties": {"work of separation": {"bar": "missed, with an error in a change of 1.18 J/m², against a bar of 0.45 and 1.44 for predicting no change", "least_change_taken_as_resolved": "1.45 J/m²"}, "contact potential": {"bar": "missed, with an error in a change of 0.41 eV, against a bar of 0.30 and 0.82 for predicting no change", "least_change_taken_as_resolved": "0.45 eV"}}}, "warnings": ["Nothing tests how far the two crystals would react in time, or whether this interface could be grown. Other faces, endings or oxygen contents can give very different values."], "substrate": {"formula": "Nb3Au", "space_group": "Pm-3n", "lattice_lengths_A": [5.203, 5.203, 5.203], "face": "(100)", "cells_in_the_ending": 1, "outer_planes_before_relaxing": "Nb, Nb₂Au at 1.3 Å, Nb at 2.6 Å", "on_the_relaxed_bare_face": "each element's outermost atom lies at a depth of 0.0 Å for Nb and 0.9 Å for Au", "bare_work_function_eV": 3.89}, "film": {"formula": "Nb3Se4", "space_group": "P6_3/m", "lattice_lengths_A": [10.063, 10.063, 3.47], "face": "(10-10)", "cells_in_the_ending": 1, "outer_planes_before_relaxing": "Nb, Se at 0.4 Å, Se at 1.5 Å, Nb at 1.9 Å", "on_the_relaxed_bare_face": "each element's outermost atom lies at a depth of 0.0 Å for Nb and 0.1 Å for Se", "note": "The lattice lengths are the unstrained crystal's, and the bare levels the strained film's.", "bare_work_function_eV": 3.67}, "fit": "3 cells of Nb₃Se₄(10-10) on 4 of Nb₃Au(100), with [1-210] along [010], in 108.3 Å² and 164 atoms; the film is strained by +3.4% and +0.0% in the plane and −0.9% along its normal", "values": {"work_of_separation_J_per_m2": 2.16, "shortest_distance_across_A": 2.47, "contact_potential_eV": -0.22}, "standard_errors": {}, "definitions": {"work_of_separation_J_per_m2": "The energy to part the interface into two relaxed slabs, with the film still strained.", "shortest_distance_across_A": "The shortest distance between an atom of the substrate and one of the film.", "contact_potential_eV": "The film's work function less the substrate's, on the bare faces that join."}, "search": ["the learned potential PET-MAD, with D3's dispersion, relaxed 64 placings of 4 pairs of endings, and has a work of separation of 2.35 J/m² for this one", "Nb₃Au ends, before relaxing and in one cell of its face, in Nb, Nb₂Au at 1.3 Å, Nb at 2.6 Å", "Nb₃Se₄ ends, before relaxing and in one cell of its face, in Nb, Se at 0.4 Å, Se at 1.5 Å, Nb at 1.9 Å"], "other_endings": ["in the same DFT with Nb₃Au ending in Nb₂Au, Nb at 1.3 Å, Nb₂Au at 2.6 Å, which ranks 0.12 J/m² behind: contact potential −0.88 eV and work of separation 2.03 J/m², with a bare work function of 4.55 eV for Nb₃Au and Nb–Au nearest across (its joined cell's furthest atom, of Se, moved 0.77 Å)", "in the same DFT with Nb₃Se₄ ending in Se, Se₂ at 0.5 Å, Nb at 0.9 Å, Nb₂ at 1.9 Å, which ranks 0.27 J/m² behind: contact potential +1.16 eV and work of separation 1.89 J/m², with a bare work function of 5.04 eV for Nb₃Se₄ and Se–Nb nearest across (its joined cell's furthest atom, of Se, moved 0.75 Å)"], "bonding": "shortest distance across 2.47 Å (Se–Nb, the film's atom first); contacts within 1.17 times their covalent radii and 0.7 Å of both atoms' shortest: Se–Nb 7.4 per nm² at 2.47–2.93 Å, Nb–Au 2.8 per nm² at 2.74–3.37 Å, Nb–Nb 10.2 per nm² at 2.76–3.41 Å", "structure": {"cell_A": [[10.407, 0.0, 0.0], [0.0, 10.407, 0.0], [0.0, 0.0, 43.2]], "symbols": "Nb Nb Au Nb Nb Nb Au Nb Nb Nb Au Nb Nb Nb Au Nb Nb Nb Au Nb Nb Nb Au Nb Nb Nb Au Nb Nb Nb Au Nb Nb Nb Au Nb Nb Nb Au Nb Nb Nb Au Nb Nb Nb Au Nb Nb Nb Au Nb Nb Nb Au Nb Nb Nb Au Nb Nb Nb Au Nb Nb Nb Au Nb Nb Nb Au Nb Nb Nb Au Nb Nb Nb Au Nb Se Se Se Nb Nb Nb Nb Se Se Se Nb Se Se Nb Se Se Se Nb Nb Nb Nb Se Se Se Nb Se Se Nb Se Se Se Nb Nb Nb Nb Se Se Se Nb Se Se Nb Se Se Se Nb Nb Nb Nb Se Se Se Nb Se Se Nb Se Se Se Nb Nb Nb Nb Se Se Se Nb Se Se Nb Se Se Se Nb Nb Nb Nb Se Se Se Nb Se Se Nb", "substrate_atoms": 80, "positions_from_the_learned_potential_A": [[1.24, 10.39, 7.47], [3.96, 10.39, 7.48], [2.6, 2.58, 7.35], [0.0, 2.59, 8.49], [2.6, 1.3, 9.91], [2.6, 3.91, 9.9], [0.0, 10.4, 9.97], [10.4, 2.59, 11.16], [1.3, 0.0, 12.51], [3.9, 0.0, 12.51], [2.6, 2.6, 12.51], [0.01, 2.61, 13.79], [2.59, 1.31, 15.18], [2.62, 3.92, 15.16], [0.02, 0.0, 15.05], [0.08, 2.66, 16.46], [1.33, 10.4, 17.66], [3.91, 10.39, 17.68], [2.66, 2.61, 17.84], [0.06, 2.32, 19.05], [1.24, 5.19, 7.47], [3.96, 5.19, 7.48], [2.6, 7.79, 7.35], [0.0, 7.8, 8.49], [2.6, 6.5, 9.91], [2.6, 9.11, 9.9], [0.0, 5.19, 9.97], [10.4, 7.8, 11.16], [1.3, 5.2, 12.51], [3.9, 5.2, 12.51], [2.6, 7.8, 12.51], [0.01, 7.81, 13.79], [2.62, 6.51, 15.15], [2.59, 9.1, 15.17], [10.4, 5.21, 15.12], [0.07, 7.76, 16.46], [1.38, 5.19, 17.62], [4.02, 5.2, 17.72], [2.66, 7.77, 17.83], [0.07, 8.04, 19.04], [6.44, 10.39, 7.47], [9.16, 10.39, 7.48], [7.81, 2.58, 7.35], [5.2, 2.59, 8.49], [7.8, 1.3, 9.91], [7.8, 3.91, 9.9], [5.2, 10.4, 9.97], [5.2, 2.59, 11.16], [6.5, 0.0, 12.51], [9.11, 0.0, 12.51], [7.8, 2.6, 12.51], [5.2, 2.59, 13.75], [7.8, 1.32, 14.99], [7.84, 3.92, 15.12], [5.16, 0.0, 15.05], [5.22, 2.67, 16.33], [6.53, 0.0, 17.42], [9.21, 0.03, 17.5], [7.9, 2.54, 17.58], [5.41, 2.26, 18.88], [6.44, 5.19, 7.47], [9.16, 5.19, 7.48], [7.81, 7.79, 7.35], [5.2, 7.8, 8.49], [7.8, 6.5, 9.91], [7.8, 9.11, 9.9], [5.2, 5.19, 9.97], [5.2, 7.8, 11.16], [6.5, 5.2, 12.51], [9.11, 5.2, 12.51], [7.8, 7.8, 12.51], [5.2, 7.83, 13.76], [7.84, 6.5, 15.16], [7.8, 9.09, 15.01], [5.22, 5.21, 15.05], [5.23, 7.75, 16.35], [6.6, 5.22, 17.65], [9.21, 5.21, 17.99], [7.91, 7.9, 17.64], [5.42, 8.1, 18.91], [0.2, 10.34, 35.85], [7.42, 8.6, 35.49], [3.63, 8.6, 35.35], [5.48, 10.33, 34.79], [0.83, 8.6, 34.07], [8.87, 10.34, 33.94], [4.38, 8.6, 32.84], [6.3, 10.34, 32.4], [2.26, 10.34, 32.55], [9.53, 8.6, 32.13], [1.48, 8.6, 30.58], [4.04, 8.6, 30.15], [0.23, 10.33, 29.12], [2.78, 10.33, 28.7], [5.2, 10.34, 27.24], [2.11, 8.6, 26.72], [8.49, 8.6, 26.7], [10.39, 10.33, 26.36], [5.86, 8.6, 25.44], [3.58, 10.34, 25.22], [9.48, 8.61, 24.3], [0.96, 10.34, 23.92], [7.34, 10.34, 23.85], [4.23, 8.63, 23.41], [6.57, 8.62, 21.89], [9.25, 8.54, 21.4], [5.32, 10.38, 20.11], [7.97, 10.26, 19.92], [0.2, 6.87, 35.85], [7.42, 5.14, 35.49], [3.63, 5.13, 35.35], [5.48, 6.86, 34.79], [0.83, 5.13, 34.07], [8.87, 6.87, 33.94], [4.38, 5.13, 32.84], [6.3, 6.87, 32.4], [2.26, 6.87, 32.55], [9.53, 5.13, 32.13], [1.48, 5.13, 30.58], [4.04, 5.13, 30.15], [0.23, 6.86, 29.12], [2.78, 6.87, 28.7], [5.2, 6.87, 27.24], [2.11, 5.13, 26.72], [8.49, 5.13, 26.7], [10.39, 6.86, 26.36], [5.86, 5.13, 25.44], [3.58, 6.92, 25.23], [9.46, 5.13, 24.29], [0.95, 6.87, 23.93], [7.36, 6.95, 23.94], [4.17, 5.14, 23.5], [6.7, 5.14, 22.18], [9.24, 5.12, 21.46], [5.15, 6.68, 20.9], [7.76, 6.78, 20.13], [0.2, 3.4, 35.85], [7.42, 1.67, 35.49], [3.63, 1.66, 35.35], [5.48, 3.4, 34.79], [0.83, 1.67, 34.07], [8.87, 3.4, 33.94], [4.38, 1.66, 32.84], [6.3, 3.4, 32.4], [2.26, 3.4, 32.55], [9.53, 1.67, 32.13], [1.48, 1.66, 30.58], [4.04, 1.66, 30.15], [0.23, 3.4, 29.12], [2.78, 3.4, 28.7], [5.2, 3.4, 27.24], [2.11, 1.66, 26.72], [8.49, 1.66, 26.7], [10.39, 3.4, 26.36], [5.86, 1.66, 25.44], [3.58, 3.36, 25.23], [9.48, 1.65, 24.3], [0.95, 3.39, 23.93], [7.36, 3.32, 23.94], [4.22, 1.64, 23.42], [6.55, 1.65, 21.88], [9.18, 1.68, 21.36], [5.13, 3.59, 20.93], [7.73, 3.51, 20.11]], "relaxed_positions_A": [[1.24, 10.39, 7.47], [3.96, 10.39, 7.48], [2.6, 2.58, 7.35], [0.0, 2.59, 8.49], [2.6, 1.3, 9.91], [2.6, 3.91, 9.9], [0.0, 10.4, 9.97], [10.4, 2.59, 11.16], [1.3, 0.0, 12.51], [3.9, 0.0, 12.51], [2.6, 2.6, 12.51], [0.0, 2.57, 13.79], [2.63, 1.29, 15.16], [2.57, 3.93, 15.17], [0.04, 0.01, 15.08], [0.02, 2.69, 16.46], [1.34, 10.36, 17.61], [3.88, 10.39, 17.66], [2.6, 2.59, 17.87], [-0.01, 2.21, 19.03], [1.24, 5.19, 7.47], [3.96, 5.19, 7.48], [2.6, 7.79, 7.35], [0.0, 7.8, 8.49], [2.6, 6.5, 9.91], [2.6, 9.11, 9.9], [0.0, 5.19, 9.97], [10.4, 7.8, 11.16], [1.3, 5.2, 12.51], [3.9, 5.2, 12.51], [2.6, 7.8, 12.51], [0.0, 7.84, 13.78], [2.58, 6.46, 15.16], [2.62, 9.09, 15.18], [10.35, 5.21, 15.03], [0.01, 7.72, 16.47], [1.3, 5.19, 17.6], [3.98, 5.16, 17.65], [2.63, 7.75, 17.87], [-0.0, 8.12, 19.04], [6.44, 10.39, 7.47], [9.16, 10.39, 7.48], [7.81, 2.58, 7.35], [5.2, 2.59, 8.49], [7.8, 1.3, 9.91], [7.8, 3.91, 9.9], [5.2, 10.4, 9.97], [5.2, 2.59, 11.16], [6.5, 0.0, 12.51], [9.11, 0.0, 12.51], [7.8, 2.6, 12.51], [5.21, 2.56, 13.76], [7.8, 1.29, 15.04], [7.82, 3.91, 15.13], [5.18, -0.02, 15.08], [5.19, 2.68, 16.37], [6.48, -0.02, 17.53], [9.2, 0.01, 17.53], [7.84, 2.52, 17.64], [5.37, 2.22, 18.92], [6.44, 5.19, 7.47], [9.16, 5.19, 7.48], [7.81, 7.79, 7.35], [5.2, 7.8, 8.49], [7.8, 6.5, 9.91], [7.8, 9.11, 9.9], [5.2, 5.19, 9.97], [5.2, 7.8, 11.16], [6.5, 5.2, 12.51], [9.11, 5.2, 12.51], [7.8, 7.8, 12.51], [5.21, 7.83, 13.76], [7.8, 6.49, 15.14], [7.84, 9.1, 15.06], [5.19, 5.19, 14.99], [5.2, 7.7, 16.37], [6.6, 5.2, 17.56], [9.18, 5.18, 18.08], [7.85, 7.88, 17.68], [5.34, 8.1, 18.92], [0.22, 10.36, 35.95], [7.43, 8.63, 35.59], [3.65, 8.63, 35.46], [5.49, 10.36, 34.89], [0.85, 8.63, 34.17], [8.89, 10.36, 34.04], [4.4, 8.63, 32.94], [6.32, 10.36, 32.5], [2.27, 10.36, 32.65], [9.55, 8.63, 32.23], [1.49, 8.62, 30.68], [4.05, 8.62, 30.25], [0.24, 10.36, 29.23], [2.8, 10.36, 28.8], [5.21, 10.36, 27.34], [2.13, 8.62, 26.82], [8.51, 8.62, 26.8], [10.41, 10.36, 26.46], [5.88, 8.63, 25.55], [3.6, 10.36, 25.31], [9.5, 8.64, 24.4], [0.98, 10.36, 24.01], [7.35, 10.36, 23.95], [4.25, 8.65, 23.49], [6.62, 8.62, 22.02], [9.24, 8.59, 21.46], [5.29, 10.36, 20.21], [7.97, 10.31, 20.0], [0.22, 6.89, 35.95], [7.43, 5.16, 35.59], [3.65, 5.16, 35.46], [5.49, 6.89, 34.89], [0.85, 5.16, 34.17], [8.89, 6.89, 34.04], [4.4, 5.16, 32.94], [6.32, 6.89, 32.5], [2.27, 6.89, 32.65], [9.55, 5.16, 32.23], [1.49, 5.16, 30.68], [4.05, 5.15, 30.25], [0.24, 6.89, 29.23], [2.8, 6.89, 28.8], [5.21, 6.89, 27.34], [2.13, 5.16, 26.82], [8.51, 5.16, 26.8], [10.41, 6.89, 26.46], [5.88, 5.16, 25.55], [3.6, 6.93, 25.31], [9.48, 5.15, 24.38], [0.96, 6.89, 24.02], [7.38, 6.97, 24.04], [4.18, 5.16, 23.58], [6.71, 5.15, 22.28], [9.25, 5.15, 21.57], [5.24, 6.72, 20.97], [7.82, 6.78, 20.2], [0.22, 3.42, 35.95], [7.43, 1.69, 35.59], [3.65, 1.69, 35.46], [5.49, 3.42, 34.89], [0.85, 1.69, 34.17], [8.89, 3.42, 34.04], [4.4, 1.69, 32.94], [6.32, 3.42, 32.5], [2.27, 3.42, 32.65], [9.55, 1.69, 32.23], [1.49, 1.69, 30.68], [4.05, 1.69, 30.25], [0.24, 3.42, 29.23], [2.8, 3.42, 28.8], [5.21, 3.42, 27.34], [2.13, 1.69, 26.82], [8.51, 1.69, 26.8], [10.41, 3.42, 26.46], [5.88, 1.69, 25.55], [3.59, 3.38, 25.32], [9.5, 1.67, 24.4], [0.96, 3.42, 24.02], [7.38, 3.34, 24.04], [4.24, 1.66, 23.5], [6.59, 1.71, 22.0], [9.19, 1.7, 21.43], [5.2, 3.61, 20.96], [7.79, 3.54, 20.18]], "largest_force_eV_per_A": 0.022}, "run_times": ["structure search with the learned potential PET-MAD and D3 (164 atoms): 324 s on 16 vCPUs (Intel Xeon).", "r²SCAN+rVV10 relaxation of a slab in our DFT code, 7 runs (80 to 164 atoms): 77 to 1,031 s each on 16 vCPUs (AMD EPYC, Intel Xeon).", "r²SCAN+rVV10 single point of a slab in our DFT code, 3 runs (164 atoms): 207 to 420 s each on 60 vCPUs (AMD EPYC, Intel Xeon).", "r²SCAN+rVV10 single point of a slab in our DFT code, 4 runs (80 to 84 atoms): 54 to 140 s each on 16 vCPUs (AMD EPYC, Intel Xeon)."]}